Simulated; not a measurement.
{"formula": "Cu3Sn", "space_group": "Cmcm", "property": "relaxed structure and ground state", "method": {"name": "r²SCANh", "program": "dft", "in_general": "The crystal is relaxed with density functional theory in a plane-wave PAW code, using r²SCANh, a hybrid of r²SCAN with a tenth of exact exchange, with spin. DFT starts from a learned potential's guess (PET-MAD or PET-OMat) where that lies near the starting structure, and from the starting structure too where the guess goes far. A few collinear magnetic orders are tried wherever a moment survives, and the relaxation keeps the starting symmetry unless such an order lowers it. All this is at 0 K, for perfectly ordered crystals, without zero-point energy, spin–orbit coupling, a Hubbard U or long-range dispersion forces. Here r²SCAN relaxes each crystal first and searches its magnetic orders. r²SCANh then relaxes it again on a coarser k-mesh, and its energy is corrected to the usual mesh by the change that r²SCAN shows between the two. That leaves an error of about 2 meV per atom in an insulator, and up to 20 in a metal. Where both functionals give a crystal no moments and a gap of over 0.15 eV, and r²SCAN shows that the coarser mesh displaces its structure, that is corrected in the same way."}, "notes": ["r²SCANh began from r²SCAN's result, and ran on a coarser k-mesh. Its energy is corrected to the usual mesh by the change that r²SCAN shows between the two, which in a metal leaves it uncertain by 5 to 20 meV per atom."], "structure": {"cell": {"a": 5.344, "b": 48.457, "c": 4.321}, "sites": [["Cu", "4c", 0, 0.0302, 0.25], ["Cu", "4c", 0, 0.13, 0.25], ["Cu", "4c", 0, 0.2303, 0.25], ["Cu", "4c", 0, 0.3305, 0.25], ["Cu", "4c", 0, 0.4309, 0.25], ["Cu", "8g", 0.2384, 0.9843, 0.25], ["Cu", "8g", 0.2461, 0.5845, 0.25], ["Cu", "8g", 0.2476, 0.6845, 0.25], ["Cu", "8g", 0.2479, 0.7845, 0.25], ["Cu", "8g", 0.2482, 0.8845, 0.25], ["Sn", "4c", 0, 0.5338, 0.25], ["Sn", "4c", 0, 0.634, 0.25], ["Sn", "4c", 0, 0.7338, 0.25], ["Sn", "4c", 0, 0.8338, 0.25], ["Sn", "4c", 0, 0.9334, 0.25]], "relaxed_in": "r²SCANh", "starting_structure": "a measured one from the Crystallography Open Database", "before_relaxation": {"space_group": "Cmcm", "cell": {"a": 5.52, "b": 47.79, "c": 4.333}, "sites": [["Cu", "4c", 0, 0.0309, 0.25], ["Cu", "4c", 0, 0.1304, 0.25], ["Cu", "4c", 0, 0.2308, 0.25], ["Cu", "4c", 0, 0.3308, 0.25], ["Cu", "4c", 0, 0.4314, 0.25], ["Cu", "8g", 0.2385, 0.984, 0.25], ["Cu", "8g", 0.2466, 0.5841, 0.25], ["Cu", "8g", 0.2474, 0.6843, 0.25], ["Cu", "8g", 0.248, 0.784, 0.25], ["Cu", "8g", 0.2489, 0.8838, 0.25], ["Sn", "4c", 0, 0.5338, 0.25], ["Sn", "4c", 0, 0.6338, 0.25], ["Sn", "4c", 0, 0.7339, 0.25], ["Sn", "4c", 0, 0.8337, 0.25], ["Sn", "4c", 0, 0.9332, 0.25]]}}, "values": {"volume_Å3_per_atom": 13.99, "density_g_per_cm3": 9.18, "formation_energy_eV_per_atom": 0.001, "band_gap_eV": 0.0, "magnetic_order": "none"}, "measured": ["Measured at 293 K: a = 5.520 Å, b = 47.790 Å and c = 4.333 Å (Müller and Lidin, Acta Crystallographica B, 2014; COD 2310774). The relaxed volume is 2.1% smaller. In the measured cell, the relaxed fractional coordinates put every atom within 0.04 Å of its measured place."], "notes_on_the_results": {"notes": ["Relaxed Cu₃Sn: space group Cmcm, 40 atoms in the primitive cell, 13.99 Å³ per atom, 9.18 g/cm³", "Neighbours: Cu1, Cu2 and Cu3 have 8 Cu (6 at 2.56 to 2.63 and 2 at 2.95 to 2.97 Å) and 4 Sn at 2.68 to 2.79 Å [anticuboctahedron]. Cu4 and Cu5 have 8 Cu at 2.60 to 2.94 Å and 4 Sn at 2.67 to 2.76 Å [anticuboctahedron]. Cu6, Cu7, Cu8, Cu9 and Cu10 have 8 Cu at 2.55 to 2.97 Å and 4 Sn at 2.69 to 2.79 Å [anticuboctahedron]. Sn1, Sn2, Sn3, Sn4 and Sn5 have 12 Cu at 2.67 to 2.79 Å [anticuboctahedron]. The shortest Sn–Sn distance is 3.77 Å.", "Formation energy: 0.001 eV per atom, from fcc Cu (space group Fm-3m) and grey Sn (space group Fd-3m).", "Magnetism: no moments. No lower state with moments came from a search in r²SCAN.", "r²SCAN had relaxed the crystal to 14.03 Å³ per atom.", "Band gap (r²SCANh): none, so it is a metal."]}, "run_times": {"this_calculation": ["The learned potential PET-MAD, first guess at the structure, which DFT may not use (40 atoms): 15 s on 4 vCPUs (Intel Xeon).", "r²SCAN single point, 6 runs (40 atoms): from 14 s (56 k-points, light settings) to 61 s (30 k-points, spin-polarised) on 16 vCPUs, summing to 3.3 min.", "r²SCAN single point (40 atoms, 12 k-points): 18 s on 4 vCPUs (AMD EPYC).", "r²SCAN relaxation, 2 runs (40 atoms, 4 steps): 34 s (70 k-points) and 60 s (196 k-points) on 16 vCPUs (AMD EPYC).", "r²SCANh relaxation (40 atoms, 12 k-points, 8 steps): 29 min on 32 vCPUs (Intel Xeon).", "Together these used 17 vCPU-hours."]}}